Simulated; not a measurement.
{"series": "Fluorite oxides with 2 Sr on cation sites and 2 anion vacancies, in a cell of 32 formula units, stress-free", "what_changes": "the host", "about": "These values are gathered from the members' own records, and the series may have further members that aren't given here. A pair of members is compared in the methods that have both. The methods disagree on it if two put it in opposite orders, each by more than any stated margin, and it's otherwise too close to tell if one is within that margin. Signs are counted likewise. A percentage is null where the mean size is within the margin. Agreement between methods doesn't show that they're right.", "quantities": [{"quantity": "the monoclinic (P2₁/c) phase's energy over the polar phase's, in meV per formula unit", "methods_and_checks": ["DFT, from structures that the learned potential PET-MAD proposed. Each semilocal functional has its own relaxations, and any other method is a single point on those of r²SCAN+rVV10. The nearest checks against measurements follow, for r²SCAN+rVV10. The tetragonal phase's energy over the monoclinic's at 0 K, against the heats of that change in hot HfO2 and ZrO2: 28% too high on 2 values (mark 30%); the change is 98% off. This missed our marks. Whether the dopants with which one lab found a high remanent polarisation (Y, La, Sr, Ba, Nd, Sm and Er) favour polar over monoclinic HfO2, at 6.25%, more than those with a low one (Al, Ga, In, Mg, Co and Ni): 42 of 42 pairs go the right way. This met our marks. The order within either group wasn't tested. Which way HfO2's phases move with more Y, Sr, Ba, Mg or Ce, against experiment: 5 of 6 go the right way. This met our marks. The wrong one is Mg's."], "members": [{"member": "Hf0.5Zr0.5O2", "r²SCAN": -29.2, "PBEsol": -30.4, "LDA": -18.1, "HSE06": -39.6}, {"member": "HfO2", "r²SCAN": -22.9, "PBEsol": -22.5, "LDA": -8.9, "HSE06": -34.9}, {"member": "ZrO2", "r²SCAN": -14.4, "PBEsol": -17.2, "LDA": -3.8, "HSE06": -29.1}, {"member": "Hf0.75Zr0.25O2", "r²SCAN": -33.0, "PBEsol": -33.0, "LDA": -21.4, "HSE06": -42.2}, {"member": "Hf0.25Zr0.75O2", "r²SCAN": -29.0, "PBEsol": -30.8, "LDA": -18.2, "HSE06": -39.8}]}, {"quantity": "the tetragonal (P4₂/nmc) phase's energy over the polar phase's, in meV per formula unit", "methods_and_checks": ["DFT, from structures that the learned potential PET-MAD proposed. Each semilocal functional has its own relaxations, and any other method is a single point on those of r²SCAN+rVV10. The nearest checks against measurements follow, for r²SCAN+rVV10. The tetragonal phase's energy over the monoclinic's at 0 K, against the heats of that change in hot HfO2 and ZrO2: 28% too high on 2 values (mark 30%); the change is 98% off. This missed our marks. Whether the dopants with which one lab found a high remanent polarisation (Y, La, Sr, Ba, Nd, Sm and Er) favour polar over monoclinic HfO2, at 6.25%, more than those with a low one (Al, Ga, In, Mg, Co and Ni): 42 of 42 pairs go the right way. This met our marks. The order within either group wasn't tested. Which way HfO2's phases move with more Y, Sr, Ba, Mg or Ce, against experiment: 5 of 6 go the right way. This met our marks. The wrong one is Mg's."], "members": [{"member": "Hf0.5Zr0.5O2", "note": "Its own record lists a doubt. The cell that is listed as tetragonal is so only on average. It has distorted with the cell's own period, and only 44% of the Hf and Zr that could have eight bonds keep them. An undistorted tetragonal phase would lie higher.", "r²SCAN": -18.7, "PBEsol": -22.4, "LDA": -31.8, "HSE06": -22.3}, {"member": "HfO2", "note": "Its own record lists a doubt. The cell that is listed as tetragonal is so only on average. It has distorted with the cell's own period, and only 36% of the Hf and Zr that could have eight bonds keep them. An undistorted tetragonal phase would lie higher.", "r²SCAN": -12.2, "PBEsol": -15.4, "LDA": -21.2, "HSE06": -18.3}, {"member": "ZrO2", "r²SCAN": -7.7, "PBEsol": -14.3, "LDA": -34.1, "HSE06": -8.4}, {"member": "Hf0.75Zr0.25O2", "note": "Its own record lists a doubt. The cell that is listed as tetragonal is so only on average. It has distorted with the cell's own period, and only 36% of the Hf and Zr that could have eight bonds keep them. An undistorted tetragonal phase would lie higher.", "r²SCAN": -15.0, "PBEsol": -17.7, "LDA": -25.8, "HSE06": -18.7}, {"member": "Hf0.25Zr0.75O2", "note": "In r²SCAN+rVV10 the tetragonal cell is nearer to the cubic phase than to the tetragonal one. Its own record lists a doubt. The cell that is listed as tetragonal is so only on average. It has distorted with the cell's own period, and only 49% of the Hf and Zr that could have eight bonds keep them. An undistorted tetragonal phase would lie higher.", "r²SCAN": -23.9, "PBEsol": -27.3, "LDA": -39.2, "HSE06": -27.3}]}, {"quantity": "the polar phase's gap, in eV", "methods_and_checks": ["DFT, from structures that the learned potential PET-MAD proposed. Each semilocal functional has its own relaxations, and any other method is a single point on those of r²SCAN+rVV10. The gap counts a defect's level. The nearest checks against measurements follow. The HSE06 gap, against a film of Hf0.5Zr0.5O2: 6% too high on 1 value (mark 10%). This met our marks."], "members": [{"member": "Hf0.5Zr0.5O2", "r²SCAN+rVV10": 4.01, "r²SCAN": 4.07, "PBEsol": 3.56, "LDA": 3.52, "HSE06": 5.12}, {"member": "HfO2", "r²SCAN+rVV10": 4.08, "r²SCAN": 4.15, "PBEsol": 3.6, "LDA": 3.55, "HSE06": 5.2}, {"member": "ZrO2", "r²SCAN+rVV10": 3.94, "r²SCAN": 3.99, "PBEsol": 3.49, "LDA": 3.46, "HSE06": 5.04}, {"member": "Hf0.75Zr0.25O2", "r²SCAN+rVV10": 3.98, "r²SCAN": 4.02, "PBEsol": 3.52, "LDA": 3.48, "HSE06": 5.09}, {"member": "Hf0.25Zr0.75O2", "r²SCAN+rVV10": 3.96, "r²SCAN": 4.01, "PBEsol": 3.51, "LDA": 3.48, "HSE06": 5.06}], "agreement": {"margin": 0.03, "all methods": {"on_each_member's_sign": {"agree": 5, "disagree": 0}, "on_each_pair's_order": {"agree": 5, "disagree": 0, "too_close_to_tell": 5}}, "r²SCAN against r²SCAN+rVV10": {"on_each_member's_sign": {"agree": 5, "disagree": 0}, "on_each_pair's_order": {"agree": 6, "disagree": 0, "too_close_to_tell": 4}, "mean_difference": 0.054, "mean_absolute_difference_as_percent_of_the_mean_size": 1.4, "mean_absolute_difference_in_changes_between_members_as_percent_of_their_mean_size": 21.2}, "PBEsol against r²SCAN+rVV10": {"on_each_member's_sign": {"agree": 5, "disagree": 0}, "on_each_pair's_order": {"agree": 6, "disagree": 0, "too_close_to_tell": 4}, "mean_difference": -0.458, "mean_absolute_difference_as_percent_of_the_mean_size": 11.5, "mean_absolute_difference_in_changes_between_members_as_percent_of_their_mean_size": 21.2}, "LDA against r²SCAN+rVV10": {"on_each_member's_sign": {"agree": 5, "disagree": 0}, "on_each_pair's_order": {"agree": 5, "disagree": 0, "too_close_to_tell": 5}, "mean_difference": -0.496, "mean_absolute_difference_as_percent_of_the_mean_size": 12.4, "mean_absolute_difference_in_changes_between_members_as_percent_of_their_mean_size": 36.4}, "HSE06 against r²SCAN+rVV10": {"on_each_member's_sign": {"agree": 5, "disagree": 0}, "on_each_pair's_order": {"agree": 7, "disagree": 0, "too_close_to_tell": 3}, "mean_difference": 1.11, "mean_absolute_difference_as_percent_of_the_mean_size": 27.7, "mean_absolute_difference_in_changes_between_members_as_percent_of_their_mean_size": 15.2}}}, {"quantity": "the barrier to uniform reversal by the tetragonal structure, in meV per formula unit", "methods_and_checks": ["DFT, from structures that the learned potential PET-MAD proposed. Each semilocal functional has its own relaxations, and any other method is a single point on those of r²SCAN+rVV10. A barrier is its top over the starting state, so it leaves out the larger climb from any lower structure on the way. Barriers have no measured values. The nearest checks against measurements follow, for r²SCAN+rVV10. The steepest slope of a uniform reversal's energy against its polarisation, on the route where it's least, against the coercive fields along c of (111) HfO2 films with Ce, Y or Zr: 7.7 times as large on 5 values (mark 50%). This missed our marks. Films switch by nuclei and moving walls."], "members": [{"member": "Hf0.5Zr0.5O2", "note": "No value, as the reversed state relaxed to a structure nearer to the tetragonal phase."}, {"member": "HfO2", "note": "Its own record lists a doubt. In LDA, the reversed state of the route by the tetragonal structure relaxed to a structure nearer to the tetragonal phase. In r²SCAN the band by the tetragonal structure settled on another way than in r²SCAN+rVV10, so its top (70.3 meV per formula unit) isn't counted as this route's barrier.", "r²SCAN+rVV10": 72.5, "PBEsol": 64.2, "HSE06": 62.7}, {"member": "ZrO2", "note": "No value, as the reversed state relaxed to a structure nearer to the tetragonal phase."}, {"member": "Hf0.75Zr0.25O2", "note": "Its own record lists a doubt. In LDA, the reversed state of the route by the tetragonal structure relaxed to a structure nearer to the tetragonal phase.", "r²SCAN+rVV10": 69.0, "r²SCAN": 66.4, "PBEsol": 61.4, "HSE06": 61.1}, {"member": "Hf0.25Zr0.75O2", "note": "No value, as the reversed state relaxed to a structure nearer to the tetragonal phase."}], "agreement": {"margin": 2.0, "all methods": {"on_each_member's_sign": {"agree": 2, "disagree": 0}, "on_each_pair's_order": {"agree": 0, "disagree": 0, "too_close_to_tell": 1}}, "PBEsol against r²SCAN+rVV10": {"on_each_member's_sign": {"agree": 2, "disagree": 0}, "on_each_pair's_order": {"agree": 1, "disagree": 0}, "mean_difference": -7.95, "mean_absolute_difference_as_percent_of_the_mean_size": 11.2, "mean_absolute_difference_in_changes_between_members_as_percent_of_their_mean_size": 20.0}, "HSE06 against r²SCAN+rVV10": {"on_each_member's_sign": {"agree": 2, "disagree": 0}, "on_each_pair's_order": {"agree": 0, "disagree": 0, "too_close_to_tell": 1}, "mean_difference": -8.85, "mean_absolute_difference_as_percent_of_the_mean_size": 12.5, "mean_absolute_difference_in_changes_between_members_as_percent_of_their_mean_size": 54.3}}}, {"quantity": "the barrier to uniform reversal across the cation planes, in meV per formula unit", "methods_and_checks": ["DFT, from structures that the learned potential PET-MAD proposed. Each semilocal functional has its own relaxations, and any other method is a single point on those of r²SCAN+rVV10. A barrier is its top over the starting state, so it leaves out the larger climb from any lower structure on the way. Barriers have no measured values. The nearest checks against measurements follow, for r²SCAN+rVV10. The steepest slope of a uniform reversal's energy against its polarisation, on the route where it's least, against the coercive fields along c of (111) HfO2 films with Ce, Y or Zr: 7.7 times as large on 5 values (mark 50%). This missed our marks. Films switch by nuclei and moving walls."], "members": [{"member": "Hf0.5Zr0.5O2", "r²SCAN+rVV10": 130.5, "r²SCAN": 139.4, "PBEsol": 131.1, "LDA": 130.6, "HSE06": 153.6}, {"member": "HfO2", "r²SCAN+rVV10": 143.3, "r²SCAN": 152.3, "PBEsol": 143.0, "LDA": 142.0, "HSE06": 165.3}, {"member": "ZrO2", "r²SCAN+rVV10": 117.9, "r²SCAN": 126.9, "PBEsol": 120.2, "LDA": 119.7, "HSE06": 142.9}, {"member": "Hf0.75Zr0.25O2", "r²SCAN+rVV10": 135.1, "r²SCAN": 144.2, "PBEsol": 135.7, "LDA": 134.7, "HSE06": 158.3}, {"member": "Hf0.25Zr0.75O2", "r²SCAN+rVV10": 123.5, "r²SCAN": 132.2, "PBEsol": 124.8, "LDA": 124.4, "HSE06": 147.3}], "agreement": {"margin": 2.0, "all methods": {"on_each_member's_sign": {"agree": 5, "disagree": 0}, "on_each_pair's_order": {"agree": 10, "disagree": 0}}, "r²SCAN against r²SCAN+rVV10": {"on_each_member's_sign": {"agree": 5, "disagree": 0}, "on_each_pair's_order": {"agree": 10, "disagree": 0}, "mean_difference": 8.94, "mean_absolute_difference_as_percent_of_the_mean_size": 6.9, "mean_absolute_difference_in_changes_between_members_as_percent_of_their_mean_size": 1.4}, "PBEsol against r²SCAN+rVV10": {"on_each_member's_sign": {"agree": 5, "disagree": 0}, "on_each_pair's_order": {"agree": 10, "disagree": 0}, "mean_difference": 0.9, "mean_absolute_difference_as_percent_of_the_mean_size": 0.8, "mean_absolute_difference_in_changes_between_members_as_percent_of_their_mean_size": 9.5}, "LDA against r²SCAN+rVV10": {"on_each_member's_sign": {"agree": 5, "disagree": 0}, "on_each_pair's_order": {"agree": 10, "disagree": 0}, "mean_difference": 0.22, "mean_absolute_difference_as_percent_of_the_mean_size": 0.7, "mean_absolute_difference_in_changes_between_members_as_percent_of_their_mean_size": 12.0}, "HSE06 against r²SCAN+rVV10": {"on_each_member's_sign": {"agree": 5, "disagree": 0}, "on_each_pair's_order": {"agree": 10, "disagree": 0}, "mean_difference": 23.4, "mean_absolute_difference_as_percent_of_the_mean_size": 18.0, "mean_absolute_difference_in_changes_between_members_as_percent_of_their_mean_size": 10.7}}}, {"quantity": "the barrier on the lowest free path found, in meV per formula unit", "methods_and_checks": ["DFT, from structures that the learned potential PET-MAD proposed. Each semilocal functional has its own relaxations, and any other method is a single point on those of r²SCAN+rVV10. A barrier is its top over the starting state, so it leaves out the larger climb from any lower structure on the way. On a free path the rows of atoms needn't reverse in step, so its barrier depends on the cell's size. The main method is r²SCAN+rVV10. The other methods have only the saddle that is highest in the main one. Barriers have no measured values. The nearest checks against measurements follow, for r²SCAN+rVV10. The steepest slope of a uniform reversal's energy against its polarisation, on the route where it's least, against the coercive fields along c of (111) HfO2 films with Ce, Y or Zr: 7.7 times as large on 5 values (mark 50%). This missed our marks. Films switch by nuclei and moving walls."], "members": [{"member": "Hf0.5Zr0.5O2", "note": "Not every route had a reversed state to search towards.", "r²SCAN+rVV10": 22.6, "PBEsol": 25.1, "LDA": 23.1, "HSE06": 34.4}, {"member": "HfO2", "r²SCAN+rVV10": 22.9, "r²SCAN": 28.2, "PBEsol": 24.9, "LDA": 23.1, "HSE06": 33.2}, {"member": "ZrO2", "note": "Not every route had a reversed state to search towards.", "r²SCAN+rVV10": 21.9, "r²SCAN": 27.2, "PBEsol": 24.4, "LDA": 22.9, "HSE06": 33.1}, {"member": "Hf0.75Zr0.25O2", "r²SCAN+rVV10": 21.9, "r²SCAN": 27.1, "PBEsol": 24.3, "LDA": 22.4, "HSE06": 32.8}, {"member": "Hf0.25Zr0.75O2", "note": "Not every route had a reversed state to search towards.", "r²SCAN+rVV10": 22.8, "PBEsol": 25.0, "LDA": 23.5, "HSE06": 33.8}]}, {"quantity": "the polarisation that reverses by the tetragonal structure, in μC/cm²", "methods_and_checks": ["DFT, from structures that the learned potential PET-MAD proposed. Each semilocal functional has its own relaxations, and any other method is a single point on those of r²SCAN+rVV10. The nearest checks against measurements follow, for r²SCAN+rVV10. The polarisation by the tetragonal route, against spontaneous ones inferred from Y-doped HfO2 films: 12% off on 3 values (mark 20%). This met our marks. That polarisation, against √3 times the remanent one of (111) HfO2 films with Ce, Y or Zr: 2.1 times as large on 5 values (mark 20%); the changes are 46% off; 2 of 2 go the right way. This missed our marks. A remanent value counts only the part of a film that is polar and switches."], "members": [{"member": "Hf0.5Zr0.5O2", "note": "No value, as the reversed state relaxed to a structure nearer to the tetragonal phase."}, {"member": "HfO2", "note": "Its own record lists a doubt. In LDA, the reversed state of the route by the tetragonal structure relaxed to a structure nearer to the tetragonal phase.", "r²SCAN+rVV10": 41.0, "r²SCAN": 39.6, "PBEsol": 41.7}, {"member": "ZrO2", "note": "No value, as the reversed state relaxed to a structure nearer to the tetragonal phase."}, {"member": "Hf0.75Zr0.25O2", "note": "Its own record lists a doubt. In LDA, the reversed state of the route by the tetragonal structure relaxed to a structure nearer to the tetragonal phase.", "r²SCAN+rVV10": 41.8, "r²SCAN": 40.4, "PBEsol": 42.3}, {"member": "Hf0.25Zr0.75O2", "note": "No value, as the reversed state relaxed to a structure nearer to the tetragonal phase."}], "agreement": {"margin": 0.3, "all methods": {"on_each_member's_sign": {"agree": 2, "disagree": 0}, "on_each_pair's_order": {"agree": 1, "disagree": 0}}, "r²SCAN against r²SCAN+rVV10": {"on_each_member's_sign": {"agree": 2, "disagree": 0}, "on_each_pair's_order": {"agree": 1, "disagree": 0}, "mean_difference": -1.4, "mean_absolute_difference_as_percent_of_the_mean_size": 3.4, "mean_absolute_difference_in_changes_between_members_as_percent_of_their_mean_size": 0.0}, "PBEsol against r²SCAN+rVV10": {"on_each_member's_sign": {"agree": 2, "disagree": 0}, "on_each_pair's_order": {"agree": 1, "disagree": 0}, "mean_difference": 0.6, "mean_absolute_difference_as_percent_of_the_mean_size": 1.4, "mean_absolute_difference_in_changes_between_members_as_percent_of_their_mean_size": 25.0}}}, {"quantity": "the polarisation that reverses across the cation planes, in μC/cm²", "methods_and_checks": ["DFT, from structures that the learned potential PET-MAD proposed. Each semilocal functional has its own relaxations, and any other method is a single point on those of r²SCAN+rVV10. The nearest checks against measurements follow, for r²SCAN+rVV10. The polarisation by the tetragonal route, against spontaneous ones inferred from Y-doped HfO2 films: 12% off on 3 values (mark 20%). This met our marks. That polarisation, against √3 times the remanent one of (111) HfO2 films with Ce, Y or Zr: 2.1 times as large on 5 values (mark 20%); the changes are 46% off; 2 of 2 go the right way. This missed our marks. A remanent value counts only the part of a film that is polar and switches."], "members": [{"member": "Hf0.5Zr0.5O2", "r²SCAN+rVV10": 62.4, "r²SCAN": 63.5, "PBEsol": 62.5, "LDA": 62.5}, {"member": "HfO2", "r²SCAN+rVV10": 63.0, "r²SCAN": 64.4, "PBEsol": 63.3, "LDA": 63.0}, {"member": "ZrO2", "r²SCAN+rVV10": 62.3, "r²SCAN": 63.5, "PBEsol": 62.5, "LDA": 62.7}, {"member": "Hf0.75Zr0.25O2", "r²SCAN+rVV10": 62.4, "r²SCAN": 63.8, "PBEsol": 62.8, "LDA": 62.7}, {"member": "Hf0.25Zr0.75O2", "r²SCAN+rVV10": 62.0, "r²SCAN": 63.3, "PBEsol": 62.3, "LDA": 62.3}], "agreement": {"margin": 0.3, "all methods": {"on_each_member's_sign": {"agree": 5, "disagree": 0}, "on_each_pair's_order": {"agree": 3, "disagree": 0, "too_close_to_tell": 7}}, "r²SCAN against r²SCAN+rVV10": {"on_each_member's_sign": {"agree": 5, "disagree": 0}, "on_each_pair's_order": {"agree": 5, "disagree": 0, "too_close_to_tell": 5}, "mean_difference": 1.28, "mean_absolute_difference_as_percent_of_the_mean_size": 2.1, "mean_absolute_difference_in_changes_between_members_as_percent_of_their_mean_size": 38.1}, "PBEsol against r²SCAN+rVV10": {"on_each_member's_sign": {"agree": 5, "disagree": 0}, "on_each_pair's_order": {"agree": 5, "disagree": 0, "too_close_to_tell": 5}, "mean_difference": 0.26, "mean_absolute_difference_as_percent_of_the_mean_size": 0.4, "mean_absolute_difference_in_changes_between_members_as_percent_of_their_mean_size": 33.3}, "LDA against r²SCAN+rVV10": {"on_each_member's_sign": {"agree": 5, "disagree": 0}, "on_each_pair's_order": {"agree": 3, "disagree": 0, "too_close_to_tell": 7}, "mean_difference": 0.22, "mean_absolute_difference_as_percent_of_the_mean_size": 0.4, "mean_absolute_difference_in_changes_between_members_as_percent_of_their_mean_size": 47.6}}}]}